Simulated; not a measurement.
{"material": "amorphous Ti₈₀Si₁₅Ba₅ oxide", "family": "optical oxide films and glasses", "design": {"base": "Ti", "second": "Si", "second_percent": 15, "third": "Ba", "third_percent": 5, "fourth": null, "fourth_percent": 0}, "nominal_atomic_percent": {"Ba": 1.69, "O": 66.1, "Si": 5.08, "Ti": 27.12}, "method": "One cell of this glass, which learned potentials quenched from the melt and DFT then relaxed. One cell's values scatter about the glass's. Springs kept the hot anions from pairing. So fast a quench leaves more disorder than a real glass has, and the composition may really crystallise or unmix. VASP then calculated the cells in r²SCAN+rVV10 at one k-point, without spin. A cell counts as relaxed if no force is over 0.15 eV/Å. A learned potential proposes how the ions follow a strain or a field, and directions in which it slides are pinned. That can leave one cell's modulus a fifth too high. The moduli are Voigt's averages, an upper bound. Neighbours are counted within 1.32 times the cation's usual distance to its three nearest anions, and their means are over the cations. The mean bond length averages each kind of bond's median. The formation energy is from the elements' crystals and molecules, whose runs had their own cutoff and k-meshes, with no correction. The electrons' responses are plain r²SCAN's. The spectrum is of independent electrons on a finer mesh, with the empty bands raised by HSE06's shift. Tauc's line is fitted where α is 30,000 to 200,000 per cm, and no gap is given where it ends well below the cells' lowest transitions. The index is at 633 nm, from ε∞ in a finite field, with that spectrum's dispersion.", "check_against_measurements": {"summary": "Against measurements on dense films and bulk glasses of oxides and oxynitrides, this method's mean error, and its root-mean-square error in a change, were: density 1% low and 5% (45 cases); Young's modulus 18% low and 21% (29 cases); index 1% high and 3% (34 cases); dielectric constant κ 3% low and 37% (76 cases); Tauc gap 13% low and 23% (31 cases, and 1 with no value). Over amorphous materials of all sorts, they were 1% high and 2% for 50 bond lengths, and 1% high and 13% for 53 coordination numbers. No formation energy or thermal conductivity was compared.", "properties": {"density": {"bar": "met", "least_change_taken_as_resolved": "12%"}, "Young's modulus": {"bar": "missed, with an error in a change of 21% (23% among films), against a bar of 11% and 64% for predicting no change", "least_change_taken_as_resolved": "26%"}, "refractive index": {"bar": "missed, with an error in a change of 4.1% among films, against a bar of 3.5% and 19% for predicting no change", "least_change_taken_as_resolved": "7%"}, "dielectric constant κ": {"bar": "missed, with an error in a change of 37% (45% among films), against a bar of 15% and 90% for predicting no change", "least_change_taken_as_resolved": "57%"}, "Tauc gap": {"bar": "missed, with an error in a change of 23%, against a bar of 9% and 39% for predicting no change", "least_change_taken_as_resolved": "26%"}, "mean bond length": {"bar": "missed, with an error in a change of 2.7% among films, against a bar of 2% and 22% for predicting no change", "least_change_taken_as_resolved": "4%"}, "mean coordination number": {"bar": "missed, with an error in a change of 13% (15% among films), against a bar of 10% and 69% for predicting no change", "least_change_taken_as_resolved": "17%"}}}, "atoms_in_the_cell": {"Ba": 2, "O": 66, "Si": 5, "Ti": 27}, "density_g_per_cm3": 3.831, "youngs_modulus_gpa": 105.839, "mean_coordination": 5.412, "mean_bond_length_angstrom": 1.984, "formation_energy_ev_per_atom": -3.242, "static_dielectric_constant": 19.993, "refractive_index": 2.23, "tauc_gap_ev": 3.883, "bulk_modulus_gpa": 92.277, "shear_modulus_gpa": 40.432, "electronic_dielectric_constant": 4.703, "hse06_gap_between_levels_at_gamma_ev": 4.01, "failures": [], "structure_from_the_learned_potential": {"cubic_cell_side_angstrom": 10.622, "positions_angstrom": {"Ba": [[0.257, 1.486, 0.05], [8.455, 6.459, 6.5]], "O": [[6.221, 7.819, 4.634], [7.551, 8.469, 10.21], [9.907, 7.56, 0.802], [3.709, 9.436, 6.088], [5.888, 6.143, 2.469], [2.006, 7.0, 10.47], [7.449, 1.25, 7.028], [1.947, 0.86, 7.982], [4.026, 2.466, 0.574], [3.276, 8.364, 1.316], [9.483, 3.323, 9.177], [3.548, 10.105, 3.196], [10.249, 7.367, 4.81], [1.368, 0.264, 5.211], [4.178, 4.618, 4.269], [4.382, 1.885, 8.456], [6.482, 5.356, 5.253], [8.83, 0.108, 0.97], [7.7, 5.585, 9.111], [1.887, 2.719, 4.434], [1.689, 5.503, 4.983], [3.803, 1.189, 5.994], [3.987, 6.782, 6.153], [10.556, 2.463, 6.637], [8.491, 9.133, 4.459], [8.022, 5.621, 0.89], [0.763, 9.461, 9.834], [0.701, 9.71, 3.172], [6.212, 10.459, 4.91], [9.588, 0.248, 5.54], [2.748, 3.632, 6.591], [0.434, 9.267, 6.962], [3.321, 10.492, 0.024], [5.921, 0.793, 1.75], [6.85, 8.984, 2.278], [1.88, 8.273, 4.946], [10.261, 1.988, 3.014], [2.087, 1.296, 1.987], [0.144, 4.923, 7.209], [1.958, 4.248, 9.072], [4.556, 1.757, 3.645], [5.486, 3.04, 5.925], [7.91, 4.459, 3.284], [3.758, 5.005, 1.261], [5.11, 6.988, 10.516], [8.249, 6.967, 3.139], [7.199, 2.693, 9.042], [8.746, 3.125, 1.046], [7.249, 2.105, 3.932], [4.586, 4.932, 8.279], [9.793, 0.612, 8.295], [6.117, 7.393, 8.071], [8.216, 3.711, 6.524], [5.455, 10.228, 7.743], [10.523, 5.637, 9.814], [8.025, 9.284, 7.327], [3.106, 8.912, 8.388], [0.046, 4.925, 2.076], [1.711, 6.725, 7.849], [10.161, 4.391, 4.502], [9.498, 7.641, 8.63], [1.312, 7.05, 2.514], [6.62, 0.105, 9.758], [3.828, 7.231, 3.408], [5.914, 4.33, 10.476], [5.834, 3.401, 2.181]], "Si": [[4.834, 3.81, 0.974], [7.387, 8.285, 3.61], [7.457, 5.762, 2.411], [0.939, 5.45, 8.531], [6.028, 1.955, 2.898]], "Ti": [[3.439, 3.574, 8.23], [8.728, 7.005, 10.172], [0.627, 6.377, 0.841], [10.124, 9.346, 8.47], [4.306, 6.74, 1.544], [2.476, 8.501, 3.135], [4.437, 10.568, 4.786], [0.892, 4.012, 5.736], [5.005, 6.357, 4.688], [3.783, 0.805, 1.431], [5.776, 5.92, 9.229], [6.655, 9.029, 8.539], [7.997, 3.953, 10.213], [6.998, 3.607, 5.181], [2.459, 8.785, 10.116], [3.837, 3.087, 4.999], [2.659, 7.822, 6.676], [3.585, 0.11, 7.516], [0.429, 6.044, 3.868], [9.498, 3.623, 2.686], [0.551, 0.751, 6.789], [1.185, 1.24, 3.56], [8.893, 2.463, 7.704], [6.155, 1.32, 8.456], [7.288, 10.123, 0.88], [7.841, 10.434, 5.809], [0.03, 9.244, 4.777]]}}, "structure_relaxed_by_dft": {"cubic_cell_side_angstrom": 10.62, "positions_angstrom": {"Ba": [[0.231, 1.511, 0.058], [8.443, 6.461, 6.521]], "O": [[6.197, 7.82, 4.629], [7.54, 8.47, 10.206], [9.916, 7.556, 0.81], [3.689, 9.444, 6.098], [5.865, 6.128, 2.47], [2.016, 7.001, 10.471], [7.485, 1.257, 7.02], [1.953, 0.868, 7.978], [4.035, 2.456, 0.563], [3.254, 8.378, 1.344], [9.475, 3.333, 9.169], [3.531, 10.113, 3.206], [10.227, 7.36, 4.821], [1.383, 0.268, 5.2], [4.198, 4.606, 4.278], [4.382, 1.882, 8.452], [6.472, 5.362, 5.276], [8.808, 0.099, 0.965], [7.696, 5.599, 9.111], [1.911, 2.725, 4.417], [1.692, 5.499, 4.981], [3.803, 1.188, 6.0], [3.969, 6.786, 6.149], [10.544, 2.442, 6.611], [8.472, 9.142, 4.451], [8.01, 5.629, 0.888], [0.8, 9.483, 9.845], [0.705, 9.685, 3.163], [6.208, 10.466, 4.919], [9.614, 0.203, 5.551], [2.746, 3.626, 6.594], [0.476, 9.262, 6.976], [3.404, 10.464, 10.606], [5.908, 0.792, 1.752], [6.819, 8.979, 2.269], [1.871, 8.265, 4.944], [10.297, 1.983, 2.998], [2.097, 1.263, 1.95], [0.162, 4.89, 7.217], [1.988, 4.246, 9.084], [4.561, 1.761, 3.657], [5.497, 3.034, 5.954], [7.906, 4.465, 3.291], [3.741, 4.994, 1.274], [5.058, 6.999, 10.513], [8.229, 6.971, 3.138], [7.188, 2.693, 9.056], [8.741, 3.141, 1.054], [7.255, 2.104, 3.932], [4.6, 4.945, 8.25], [9.799, 0.613, 8.298], [6.114, 7.401, 8.066], [8.214, 3.728, 6.527], [5.468, 10.244, 7.716], [10.533, 5.624, 9.818], [8.019, 9.275, 7.317], [3.115, 8.91, 8.388], [0.025, 4.917, 2.078], [1.704, 6.724, 7.852], [10.16, 4.39, 4.517], [9.508, 7.666, 8.65], [1.302, 7.032, 2.52], [6.618, 0.11, 9.743], [3.804, 7.221, 3.409], [5.902, 4.35, 10.473], [5.83, 3.401, 2.181]], "Si": [[4.832, 3.811, 0.97], [7.369, 8.288, 3.604], [7.442, 5.76, 2.409], [0.955, 5.437, 8.537], [6.03, 1.957, 2.901]], "Ti": [[3.463, 3.575, 8.232], [8.719, 7.021, 10.182], [0.634, 6.367, 0.844], [10.159, 9.358, 8.485], [4.278, 6.728, 1.553], [2.458, 8.511, 3.112], [4.427, 10.564, 4.793], [0.906, 4.001, 5.738], [4.989, 6.354, 4.687], [3.801, 0.793, 1.408], [5.761, 5.941, 9.227], [6.646, 9.042, 8.528], [7.995, 3.966, 10.196], [6.997, 3.624, 5.18], [2.485, 8.782, 10.121], [3.846, 3.072, 5.017], [2.644, 7.832, 6.676], [3.588, 0.111, 7.536], [0.416, 6.043, 3.884], [9.489, 3.612, 2.691], [0.569, 0.74, 6.777], [1.22, 1.241, 3.549], [8.905, 2.465, 7.683], [6.165, 1.335, 8.432], [7.26, 10.116, 0.865], [7.839, 10.419, 5.805], [0.036, 9.236, 4.783]]}}, "run_times": ["melt and quench on the learned potential PET-MAD-S 1.6 (with VASP's single points, to correct its pressure), 6 runs (98 to 100 atoms): 6,156 to 8,752 s each on 4 vCPUs (AMD EPYC, Intel Xeon).", "r²SCAN+rVV10 relaxation in VASP, 6 runs (98 to 100 atoms): 592 to 2,189 s each on 16 vCPUs (AMD EPYC).", "r²SCAN response to a field in VASP, 4 runs (98 to 100 atoms): 1,419 to 2,280 s each on 16 vCPUs (AMD EPYC, Intel Xeon).", "r²SCAN+rVV10 force constants in VASP, 4 runs (98 to 100 atoms): 789 to 2,385 s each on 16 vCPUs (AMD EPYC).", "r²SCAN+rVV10 elastic constants in VASP, 6 runs (98 to 100 atoms): 1,626 to 3,113 s each on 16 vCPUs (AMD EPYC, Intel Xeon).", "HSE06 levels in VASP, 4 runs (98 to 100 atoms): 257 to 461 s each on 16 vCPUs (AMD EPYC).", "r²SCAN optical spectrum in VASP, 4 runs (98 to 100 atoms): 552 to 1,587 s each on 16 vCPUs (AMD EPYC, Intel Xeon)."]}